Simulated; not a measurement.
{"formula": "La2SbN", "space_group": "P4/nmm", "property": "plasma frequency and Fermi velocity", "method": {"name": "r²SCAN+rVV10", "program": "The DFT code and BoltzTraP2 26.3.1", "known_error": "In our tests on 28 metals, its plasma frequencies missed the measured ones by 13% in the median and were mostly too high, most of all in the magnets Fe and FeSn, at 1.7 and 2.6 times the measured."}, "notes": ["BoltzTraP2 interpolated the bands from 252 irreducible k-points. The sums over the Fermi surface are at 300 K, without spin–orbit coupling. The plasma frequency is Drude's, unscreened. All electrons are taken to have one mean free path λ, which isn't calculated. Correlations that make electrons heavier are left out."], "caution": "Some of these results are doubtful; see the notes after them.", "values": {"plasma_frequency_eV": 0.47, "rms_fermi_velocity_1e5_m_per_s": 2.22, "resistivity_times_mean_free_path_1e-16_ohm_m2": 546, "lowest_plasma_frequency_eV": 0.46, "highest_plasma_frequency_eV": 0.48, "resistivity_times_mean_free_path_along_best_axis_1e-16_ohm_m2": 483, "resistivity_times_mean_free_path_along_worst_axis_1e-16_ohm_m2": 583}, "structure": {"origin_choice": 2, "cell": {"a": 4.775, "c": 9.41}, "sites": [["La", "2a", 0.75, 0.25, 0], ["La", "2c", 0.25, 0.25, 0.3309], ["Sb", "2c", 0.25, 0.25, 0.7009], ["N", "2c", 0.25, 0.25, 0.0902]], "relaxed_in": "r²SCAN+rVV10", "starting_structure": "a calculated one, made by putting other elements into a structure from the Materials Project or the Crystallography Open Database and relaxing it with the learned potential PET-OMat"}, "ground_state": {"method": "r²SCAN+rVV10", "program": "dft", "energy_above_hull_meV_per_atom": 0, "magnetic_order": "none"}, "notes_on_the_results": {"notes": ["The plasma frequency is 0.46 eV in the ab plane and 0.48 along c, with a root mean square of 0.47. On their own k-mesh, these sums have 0.046 states per eV and atom at the Fermi level.", "The resistivity times λ is 583 × 10⁻¹⁶ Ω m² in the ab plane and 483 along c, with a harmonic mean of 546.", "In this method it has few carriers, whose number rests on a slight overlap of the bands, so these figures are only rough.", "The remaining notes are on the crystal's structure and ground state.", "The ground state's bands, in r²SCAN+rVV10, touch or overlap only slightly, and that functional can close a real gap."]}, "run_times": {"this_property": ["r²SCAN+rVV10 single point with band energies (8 atoms, 192 k-points, bands at 50 k-points): 23 s on 4 vCPUs (AMD EPYC).", "r²SCAN+rVV10 single point with band energies, 4 runs (8 atoms, 192 k-points): from 9 s (bands at 105 k-points) to 15 s (bands at 320 k-points) on 16 vCPUs (AMD EPYC), summing to 50 s.", "BoltzTraP2, band interpolation and Boltzmann transport, 3 runs (8 atoms, 7 bands): from 2 s (50 irreducible k-points) to 6 s (252 irreducible k-points) on 4 vCPUs (AMD EPYC), summing to 10 s.", "Together these used 16 vCPU-minutes."]}}